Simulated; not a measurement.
{"formula": "Co3Se4O10Cl2", "space_group": "C2/m", "property": "orbital make-up of the electronic states", "method": {"name": "r²SCAN+U (U = 2.3 eV on Co), with Löwdin's projections of the states", "program": "our DFT code", "known_error": "In our tests on eleven compounds of Cr to Ni, VASP's U, which acts on other orbitals than our DFT code's, gave the d states 1 to 9 points more of the valence edge, in one made the lowest empty state another band's, and moved the d states' centre up by up to 0.4 eV and the anion's p down by up to 0.6 in the five where those were compared, while another choice of orbitals often changes a share by 10 to 60% of itself."}, "notes": ["Our DFT code projects the states on free atoms' orbitals, made orthogonal by Löwdin's method, and our own script averages over energy, so counts and shares are approximate.", "A shell's centre is the mean energy of the middle 80% of its filled states, over all its element's atoms, and its marks are the means around their 10% and 90% points. Its count includes its share of the bonds, so a formally empty shell has one too.", "What a shell has below the lowest energy that is counted, as in the 2s bands of N, O and F, is left out, so its count can be short.", "Energies are from the valence-band top, and states are counted down to −12 eV. A shell may have gaps between its marks, so its centre is a mean and needn't be a level. Weight in a distant band can pull a mark far out, and the centre too.", "The U lowers the filled states of the shell that it acts on and raises the empty ones, so these figures depend on its size.", "The shares of the highest filled and the lowest empty state are means over any states that are degenerate with them. Those within 0.3 eV can differ, since a flatter band nearby can outweigh that state.", "The rest of the states lies in shells that aren't named, such as most elements' outer s, or in no orbital, as between the atoms. Most metals' empty p shells aren't projected on, so their neighbours' counts and shares take in part of that weight.", "These states are calculated without spin–orbit coupling, which would split Se 4p.", "The remaining notes are on the crystal's structure and ground state.", "In our tests on oxides, the gap in r²SCAN with a U missed measured ones by 0.5 eV on average, and was about as often too wide as too narrow.", "r²SCAN+U can choose the wrong magnetic order, or give one to a crystal that really has none."], "caution": "The crystal's structure or ground state is in some doubt; see the notes after the results.", "values": {"filled_shells": {"Co 3d": {"electrons_per_atom": 7.2, "centre_eV": -2.55, "lower_mark_eV": -5.0, "upper_mark_eV": -0.4}, "Se 4p": {"electrons_per_atom": 2.1, "centre_eV": -5.19, "lower_mark_eV": -7.2, "upper_mark_eV": -1.6}, "Cl 3p": {"electrons_per_atom": 5.6, "centre_eV": -2.23, "lower_mark_eV": -4.2, "upper_mark_eV": -0.6}, "O 2p": {"electrons_per_atom": 4.8, "centre_eV": -3.26, "lower_mark_eV": -6.6, "upper_mark_eV": -1.0}}, "shares_within_0.3_eV_of_the_valence_band_top_percent": {"Co 3d": 47, "O 2p": 31, "Cl 3p": 15, "Se 4p": 4, "the rest": 4}, "shares_within_0.3_eV_of_the_conduction_band_bottom_percent": {"Co 3d": 83, "Se 4p": 9, "O 2p": 4, "the rest": 4}, "shares_of_the_highest_filled_state_percent": {"O 2p": 36, "Co 3d": 29, "Cl 3p": 20, "Se 4p": 7, "the rest": 7}, "shares_of_the_lowest_empty_state_percent": {"Co 3d": 71, "Se 4p": 17, "O 2p": 4, "the rest": 7}, "other_spins_edge_below_the_valence_band_top_eV": 0.09, "other_spins_edge_above_the_conduction_band_bottom_eV": 0.03, "top_and_bottom_have_opposite_spins": true}, "structure": {"cell": {"a": 7.261, "b": 13.992, "c": 5.88, "beta": 107.32}, "sites": [["Co", "2a", 0, 0, 0], ["Co", "4h", 0, 0.1285, 0.5], ["Se", "8j", 0.1521, 0.3386, 0.7749], ["Cl", "4i", 0.2103, 0, 0.7482], ["O", "4h", 0, 0.387, 0.5], ["O", "8j", 0.1403, 0.1085, 0.2363], ["O", "8j", 0.1877, 0.2253, 0.7126]], "relaxed_in": "r²SCAN+U (U = 2.3 eV on Co)", "starting_structure": "a calculated one from the Materials Project"}, "ground_state": {"method": "r²SCAN+U", "program": "our DFT code", "energy_above_hull_meV_per_atom": 0, "magnetic_order": "ferrimagnetic"}, "notes_on_the_results": {"notes": ["The remaining notes are on the crystal's structure and ground state.", "The electrons with a U may settle in several states, and this is the lowest that a search found in this cell."]}, "run_times": {"this_property": ["Our DFT code, r²SCAN+U single point with density of states (19 atoms, 80 k-points, 810-point k-mesh for the density of states, spin-polarised): 2.5 min on 16 vCPUs (AMD EPYC)."]}}